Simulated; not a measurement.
{"formula": "EuPdPb2", "space_group": "Cmcm", "property": "magnetic moments under pressure", "method": {"name": "r²SCAN, from cells of slightly less and more volume with the shape and atoms relaxed, at 0 K", "program": "dft", "known_error": "In our tests of r²SCAN on three strongly magnetic metals, the net moment's fall with pressure was within 12% of the measured one in two of them, but three times too small in YFe₂, and in 29 crystals whose d ln m/d ln V was 1 or more, another meta-GGA found no magnetic order in half, and typically differed by a factor of two in the rest."}, "notes": ["The values leave out spin–orbit coupling.", "The remaining notes are on the crystal's structure and ground state.", "r²SCAN puts Eu's filled 4f levels too high, which narrows the gap of a compound of divalent Eu or closes it, and its volume can be 5% too small.", "r²SCAN can choose the wrong magnetic order in a metal."], "caution": "The crystal's structure or ground state is in some doubt; see the notes after the results.", "values": {"log_moment_slope_with_log_volume": 0.04, "hydrostatic_bulk_modulus_GPa": 56.6}, "structure": {"cell": {"a": 4.608, "b": 11.674, "c": 7.723}, "sites": [["Eu", "4c", 0, 0.0726, 0.25], ["Pd", "4c", 0, 0.8013, 0.25], ["Pb", "8f", 0, 0.3575, 0.0443]], "relaxed_in": "r²SCAN", "starting_structure": "a calculated one from the Open Quantum Materials Database"}, "ground_state": {"method": "r²SCAN", "program": "dft", "energy_above_hull_meV_per_atom": 0, "magnetic_order": "antiferromagnetic", "kind_of_order_is_decided_in_this_method": false}, "notes_on_the_results": {"notes": ["With 2% less and more volume (steps of 0.02 in ln V), and the shape and atoms relaxed, in the same magnetic order, the pressure changes by +1.19 and −1.07 GPa, which is a bulk modulus of 56.6 GPa. Each 1% of volume changes a by 0.19%, b by 0.39% and c by 0.42%.", "The integral of the spin density's size, which is 1.81 μB per atom, changes by −0.08% when squeezed and by +0.08% when stretched, so d ln m/d ln V is 0.04.", "The remaining notes are on the crystal's structure and ground state.", "The magnetic order is undecided, since the lowest states are too close to rank with confidence.", "In its magnetic order, a distortion strains the crystal by up to 0.3%, which is averaged out in the structure that is given.", "Spin–orbit coupling takes the ground state's density of states at the Fermi level from 0.45 to 0.58 per eV per atom."]}, "run_times": {"this_property": ["r²SCAN relaxation in a fixed cell, 7 runs (16 atoms, 288 k-points, spin-polarised): from 69 s (1 step) to 2.8 min (4 steps) on 16 vCPUs (AMD EPYC), summing to 14 min."]}}